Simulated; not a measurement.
{"formula": "Ca2HfNbAs4", "space_group": "P2/m", "property": "electric field gradients and quadrupole couplings", "method": {"name": "r²SCAN", "program": "dft", "known_error": "In our tests on 74 crystals, 83 quadrupole couplings of various elements lay typically 10% from the measured ones, and within 25% four times in five, though small ones can be far off."}, "notes": ["The gradients are for atoms at rest. Vzz is the tensor's principal value of largest size. A coupling is the size of eQVzz/h, for the isotope's tabulated quadrupole moment Q (Stone, IAEA, INDC(NDS)-0833, 2021). A site's number counts its element's sites in the structure's order.", "Spin–orbit coupling is left out, which can move the gradients at and beside Hf. In our tests it moved some heavy elements' by next to nothing, and Bi's in Bi₂Se₃ by over half."], "caution": "Some of these results are doubtful; see the notes after them.", "values": {"sites": {"Ca1": {"Vzz_1e21_V_per_m2": -0.22, "asymmetry": 0.63, "isotope": "43Ca", "quadrupole_coupling_size_MHz": 0.22, "highest_NQR_line_MHz": 0.045}, "Ca2": {"Vzz_1e21_V_per_m2": -0.21, "asymmetry": 0.66, "isotope": "43Ca", "quadrupole_coupling_size_MHz": 0.21, "highest_NQR_line_MHz": 0.043}, "Hf": {"Vzz_1e21_V_per_m2": -8.97, "asymmetry": 0.54, "isotope": "177Hf", "quadrupole_coupling_size_MHz": 731, "highest_NQR_line_MHz": 152}, "Nb": {"Vzz_1e21_V_per_m2": -4.28, "asymmetry": 0.68, "isotope": "93Nb", "quadrupole_coupling_size_MHz": 33.2, "highest_NQR_line_MHz": 5.31}, "As1": {"Vzz_1e21_V_per_m2": -3.16, "asymmetry": 0.67, "Vzz_axis": "at 69° to its shortest bond (to Nb)", "isotope": "75As", "quadrupole_coupling_size_MHz": 23.8, "highest_NQR_line_MHz": 12.8}, "As2": {"Vzz_1e21_V_per_m2": -3.6, "asymmetry": 0.52, "Vzz_axis": "along c", "isotope": "75As", "quadrupole_coupling_size_MHz": 27.0, "highest_NQR_line_MHz": 14.1}}}, "structure": {"cell": {"a": 6.703, "b": 3.857, "c": 7.147, "beta": 108.06}, "sites": [["Ca", "1a", 0, 0, 0], ["Ca", "1e", 0.5, 0.5, 0], ["Hf", "1f", 0, 0.5, 0.5], ["Nb", "1g", 0.5, 0, 0.5], ["As", "2m", 0.2451, 0, 0.7236], ["As", "2n", 0.2632, 0.5, 0.2782]], "relaxed_in": "r²SCAN", "starting_structure": "a calculated one from the Alexandria database"}, "ground_state": {"method": "r²SCAN", "program": "dft", "energy_above_hull_meV_per_atom": 57, "magnetic_order": "none"}, "notes_on_the_results": {"notes": ["By Löwdin's projections, As1's p orbital along the axis of Vzz holds 1.36 electrons, and the two across it 1.31 each on average; As2's p orbital along the axis of Vzz holds 1.35 electrons, and the two across it 1.29 each on average. These counts move charge from anions to cations, so they compare only between sites with like neighbours, and to about 0.03 electron. In our tests an imbalance of under 0.2 electron followed the gradient poorly.", "At Ca1, Ca2, Hf and Nb, a coarser mesh of k-points may change the gradient by up to a quarter, or by 0.04 × 10²¹ V/m² where it is small."]}, "run_times": {"this_property": ["r²SCAN single point with electric field gradients, 2 runs (8 atoms): 22 s (1,080 k-points) and 46 s (2,340 k-points) on 16 vCPUs (AMD EPYC).", "r²SCAN single point (8 atoms, 490 k-points): 16 s on 16 vCPUs (AMD EPYC).", "Together these used 22 vCPU-minutes."]}}